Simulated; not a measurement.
{"series": "Exchange of F in TiF4 with a co-reactant, in the gas", "what_changes": "the co-reactant", "about": "These values are gathered from the members' own records, and the series may have further members that aren't given here. A pair of members is compared in the methods that have both. The methods disagree on it if two put it in opposite orders, each by more than any stated margin, and it's otherwise too close to tell if one is within that margin. Signs are counted likewise. A percentage is null where the mean size is within the margin. Agreement between methods doesn't show that they're right.", "quantities": [{"quantity": "the reaction's enthalpy at 298 K, in kJ/mol", "methods_and_checks": ["Single points, in Gaussian bases, on PBE0-D3(BJ) structures, with shared vibrational and spin–orbit terms. CCSD(T) is in a triple-zeta basis, with MP2's correction to quadruple zeta. A member may never have been made. The check that follows covers only the members that are marked as within it. On 30 measured exchange enthalpies (nearly all the mean, per ligand, of replacing all of a centre's halides, methyls or hydrides with HF or water), ωB97M-V is off by a mean of 5 kJ/mol (11%), and passes the marks that were set beforehand."], "members": [{"member": "H2, which leaves H on the centre and gives H–F", "ωB97M-V": 181.1, "PBE0-D3(BJ)": 182.9, "r²SCAN-D4": 205.9, "ωB97M(2)": 190.6, "CCSD(T)": 183.1}, {"member": "SiH4, which leaves H on the centre and gives SiH3–F", "ωB97M-V": 71.0, "PBE0-D3(BJ)": 82.8, "r²SCAN-D4": 91.7, "ωB97M(2)": 81.1, "CCSD(T)": 71.5}, {"member": "NH3, which leaves NH2 on the centre and gives H–F", "ωB97M-V": 92.6, "PBE0-D3(BJ)": 89.8, "r²SCAN-D4": 99.8, "ωB97M(2)": 95.0, "CCSD(T)": 84.9}, {"member": "H2O, which leaves OH on the centre and gives H–F", "ωB97M-V": 39.2, "PBE0-D3(BJ)": 38.2, "r²SCAN-D4": 43.1, "ωB97M(2)": 39.9, "CCSD(T)": 33.9}, {"member": "H2S, which leaves SH on the centre and gives H–F", "ωB97M-V": 88.3, "PBE0-D3(BJ)": 78.4, "r²SCAN-D4": 85.8, "ωB97M(2)": 85.2, "CCSD(T)": 80.2}], "agreement": {"margin": 4.0, "all methods": {"on_each_member's_sign": {"agree": 5, "disagree": 0}, "on_each_pair's_order": {"agree": 9, "disagree": 1}}, "PBE0-D3(BJ) against ωB97M-V": {"on_each_member's_sign": {"agree": 5, "disagree": 0}, "on_each_pair's_order": {"agree": 9, "disagree": 1}, "mean_difference": -0.02, "mean_absolute_difference_as_percent_of_the_mean_size": 5.8, "mean_absolute_difference_in_changes_between_members_as_percent_of_their_mean_size": 15.7}, "r²SCAN-D4 against ωB97M-V": {"on_each_member's_sign": {"agree": 5, "disagree": 0}, "on_each_pair's_order": {"agree": 9, "disagree": 1}, "mean_difference": 10.8, "mean_absolute_difference_as_percent_of_the_mean_size": 12.5, "mean_absolute_difference_in_changes_between_members_as_percent_of_their_mean_size": 23.4}, "ωB97M(2) against ωB97M-V": {"on_each_member's_sign": {"agree": 5, "disagree": 0}, "on_each_pair's_order": {"agree": 10, "disagree": 0}, "mean_difference": 3.92, "mean_absolute_difference_as_percent_of_the_mean_size": 5.5, "mean_absolute_difference_in_changes_between_members_as_percent_of_their_mean_size": 11.5}, "CCSD(T) against ωB97M-V": {"on_each_member's_sign": {"agree": 5, "disagree": 0}, "on_each_pair's_order": {"agree": 10, "disagree": 0}, "mean_difference": -3.72, "mean_absolute_difference_as_percent_of_the_mean_size": 5.0, "mean_absolute_difference_in_changes_between_members_as_percent_of_their_mean_size": 9.3}}}, {"quantity": "the saddle point's enthalpy over the separate reactants at 298 K, in kJ/mol", "methods_and_checks": ["Single points, in Gaussian bases, on PBE0-D3(BJ) structures, with shared vibrational and spin–orbit terms. CCSD(T) is in a triple-zeta basis, with MP2's correction to quadruple zeta. A member may never have been made. The check that follows covers only the members that are marked as within it. A check on 9 measured activation energies (of β-hydride elimination from alkyls of B, Al and Ga, and of the decay of SiH4, Si2H6 and GeH4) missed its marks, as only 5 gave a saddle in PBE0. With ωB97M-V added for such saddles, 9 of the same cases give one, and ωB97M-V is off by a mean of 10 kJ/mol (6.3%), and most on Si2H6, whose saddle lies under its products. Its changes between like molecules are 83% off, and too few are clear for a verdict. Any complex of the two reactants isn't calculated here. Where a Lewis acid meets a base such as NH3 or H2O, the barrier from their complex can be higher by 100 kJ/mol or more."], "members": [{"member": "H2, which leaves H on the centre and gives H–F", "note": "In enthalpy the saddle lies below the separate products, so parting those takes more than this barrier.", "ωB97M-V": 178.9, "PBE0-D3(BJ)": 170.1, "r²SCAN-D4": 173.0, "ωB97M(2)": 183.3, "CCSD(T)": 181.6}, {"member": "SiH4, which leaves H on the centre and gives SiH3–F", "ωB97M-V": 106.8, "PBE0-D3(BJ)": 103.6, "r²SCAN-D4": 101.6, "ωB97M(2)": 110.3, "CCSD(T)": 104.9}, {"member": "NH3, which leaves NH2 on the centre and gives H–F", "note": "In enthalpy the saddle lies below the separate products, so parting those takes more than this barrier.", "ωB97M-V": 75.6, "PBE0-D3(BJ)": 70.6, "r²SCAN-D4": 71.0, "ωB97M(2)": 78.7, "CCSD(T)": 70.5}, {"member": "H2O, which leaves OH on the centre and gives H–F", "note": "In enthalpy the saddle lies below the separate products, so parting those takes more than this barrier.", "ωB97M-V": 33.7, "PBE0-D3(BJ)": 30.9, "r²SCAN-D4": 23.3, "ωB97M(2)": 35.5, "CCSD(T)": 29.7}, {"member": "H2S, which leaves SH on the centre and gives H–F", "note": "In enthalpy the saddle lies below the separate products, so parting those takes more than this barrier.", "ωB97M-V": 84.1, "PBE0-D3(BJ)": 70.3, "r²SCAN-D4": 64.2, "ωB97M(2)": 83.4, "CCSD(T)": 82.1}], "agreement": {"margin": 4.0, "all methods": {"on_each_member's_sign": {"agree": 5, "disagree": 0}, "on_each_pair's_order": {"agree": 9, "disagree": 1}}, "PBE0-D3(BJ) against ωB97M-V": {"on_each_member's_sign": {"agree": 5, "disagree": 0}, "on_each_pair's_order": {"agree": 9, "disagree": 0, "too_close_to_tell": 1}, "mean_difference": -6.72, "mean_absolute_difference_as_percent_of_the_mean_size": 7.0, "mean_absolute_difference_in_changes_between_members_as_percent_of_their_mean_size": 8.6}, "r²SCAN-D4 against ωB97M-V": {"on_each_member's_sign": {"agree": 5, "disagree": 0}, "on_each_pair's_order": {"agree": 9, "disagree": 1}, "mean_difference": -9.2, "mean_absolute_difference_as_percent_of_the_mean_size": 9.6, "mean_absolute_difference_in_changes_between_members_as_percent_of_their_mean_size": 11.1}, "ωB97M(2) against ωB97M-V": {"on_each_member's_sign": {"agree": 5, "disagree": 0}, "on_each_pair's_order": {"agree": 10, "disagree": 0}, "mean_difference": 2.42, "mean_absolute_difference_as_percent_of_the_mean_size": 2.8, "mean_absolute_difference_in_changes_between_members_as_percent_of_their_mean_size": 3.7}, "CCSD(T) against ωB97M-V": {"on_each_member's_sign": {"agree": 5, "disagree": 0}, "on_each_pair's_order": {"agree": 10, "disagree": 0}, "mean_difference": -2.06, "mean_absolute_difference_as_percent_of_the_mean_size": 3.3, "mean_absolute_difference_in_changes_between_members_as_percent_of_their_mean_size": 5.5}}}]}